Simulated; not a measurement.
{"formula": "KAg3Mn(CN)6", "space_group": "P312", "property": "magnetic ordering temperature, exchange couplings and magnons", "method": {"name": "r²SCAN fit to collinear orders' energies, with a classical Monte Carlo", "program": "The DFT code and UppASD 6.0.2", "known_error": "On insulators in our tests, it came within a quarter of the measured ordering temperature for 8 of 17, and was mostly too high."}, "notes": ["The couplings are from the energies of collinear orders, with the relaxed crystal held. 6 runs were made, in cells of up to 34 atoms. The k-meshes have 18 to 32 points.", "The Curie–Weiss temperature is much rougher than an ordering temperature, and can have the wrong sign where couplings compete.", "With the same couplings, quantum spins S would have mean-field and Curie–Weiss temperatures (S + 1)/S times as large as these classical ones.", "For Cr, Mn, Fe and Ni, r²SCAN's couplings are about 1.2 to 2.2 times too strong (judging by Alaei et al., arXiv:2504.15764). Classical spins order too low, which partly hides that in the temperature.", "The remaining notes are on the crystal's structure and ground state.", "r²SCAN can choose the wrong magnetic order, or give one to a crystal that really has none."], "caution": "Some of these results are doubtful; see the notes after them.", "values": {"neel_temperature_K": null}, "structure": {"cell": {"a": 6.757, "c": 8.212}, "sites": [["K", "1a", 0, 0, 0], ["Ag", "3k", 0.8263, 0.1737, 0.5], ["Mn", "1c", "1/3", "2/3", 0], ["C", "6l", 0.3398, 0.0166, 0.2857], ["N", "6l", 0.0756, 0.4066, 0.1643]], "relaxed_in": "r²SCAN", "starting_structure": "a measured one from the Crystallography Open Database"}, "ground_state": {"method": "r²SCAN", "program": "dft", "energy_above_hull_meV_per_atom": 298, "magnetic_order": "antiferromagnetic"}, "notes_on_the_results": {"notes": ["The fit is too poor for any of the figures below to be given as a value. Such a misfit comes from couplings of more than two spins, from orbitals that are filled differently in different orders, or from longer couplings than could be fitted.", "They are fitted to E = −Σ J e·e over pairs of unit vectors, so a positive J favours parallel spins. There are 2 couplings, out to 8.2 Å, which take in those of longer bonds. Of the couplings, 1 is too small to tell from none, and taken as none. The fit misses the energies by 0.11 meV per spin, where those energies span 0.88 meV per spin. The spins are Mn 5.0 μB, by the orders' net moments.", "The chief couplings in meV, each with the first atom's number of such neighbours and how their spins lie: Mn–Mn −0.37 (2 at 8.21 Å, opposed).", "All of one atom's couplings add up to: Mn +0.75 meV. In such a sum each counts as positive where it favours this order. In the model, parallel spins lie 0.75 meV per spin above this order, with the structure held.", "In the model this order is stable against every small turn, so no spiral, canting or other order lies lower.", "In a classical Monte Carlo (UppASD) it orders at 0.09 K, against 2.9 K in mean field. Its couplings of over a twentieth of the strongest join the spins only into chains. The Monte Carlo's figure then rests on what little holds the order together, and on the shape of the sample that was simulated, so it isn't given as a value. Whether and where the real crystal orders would also depend on quantum fluctuations and on the anisotropy, which is left out. The Curie–Weiss temperature is −2.9 K for these classical spins.", "Magnons, by UppASD's linear spin-wave theory without anisotropy: their band is 0.30 meV wide, and long waves travel at 0.37 km/s in the fastest direction. The long waves' speed in the slowest direction couldn't be settled. But the long waves depend too much on distant couplings for that to be given as a value.", "The remaining notes are on the crystal's structure and ground state.", "Without a U, the gap in r²SCAN of a compound with moments on an open d shell can be several times too narrow."]}, "run_times": {"this_property": ["r²SCAN single point, 6 runs (34 atoms, spin-polarised): from 14 s (32 k-points) to 23 s (18 k-points) on 16 vCPUs (AMD EPYC), summing to 1.8 min.", "UppASD, classical Heisenberg Monte Carlo temperature scan with the model's ground state and spin waves (2 spins and 2 couplings per cell, supercells of some thousands of spins): 22 s on 16 vCPUs (AMD EPYC).", "Together these used 34 vCPU-minutes."]}}